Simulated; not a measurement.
{"formula": "Ba3ZnTiWO9", "space_group": "P6_3mc", "property": "elastic stiffness", "method": {"name": "r²SCAN, from the stresses under strains of about 1% with the atoms relaxed, at 0 K", "program": "dft", "known_error": "In our tests of r²SCAN on semiconductors and insulators without moments, the bulk modulus was typically 6% from the measured one (167 crystals), and the shear modulus 4%, mostly too high (57)."}, "notes": ["The constants are the independent ones, in Voigt's notation, with x along a and y in the plane of a and b.", "The first three moduli are a polycrystal's, as Hill's means of Reuss's and Voigt's bounds, and they give the sound speeds and the Debye temperature. The hydrostatic bulk modulus is a single crystal's, in the limit of zero pressure. The minimum conductivity is Cahill's estimate of what vibrations alone would carry in the same solid fully disordered, at high temperature, and isn't the crystal's.", "An elastically stable crystal can still have unstable vibrations.", "The values leave out spin–orbit coupling.", "The remaining notes are on the crystal's structure and ground state.", "In a wide-gap oxide of Ti, V, Nb, Ta, Mo or W, the gap in r²SCAN is typically 0 to 15% below the measured edge of absorption, by our tests."], "structure": {"cell": {"a": 5.81, "c": 14.192}, "sites": [["Ba", "2a", 0, 0, 0], ["Ba", "2b", "1/3", "2/3", 0.1476], ["Ba", "2b", "1/3", "2/3", 0.8382], ["Zn", "2a", 0, 0, 0.2413], ["Ti", "2b", "1/3", "2/3", 0.6022], ["W", "2b", "1/3", "2/3", 0.4017], ["O", "6c", 0.1717, 0.8283, 0.662], ["O", "6c", 0.1741, 0.8259, 0.3329], ["O", "6c", 0.4823, 0.5177, 0.4925]], "relaxed_in": "r²SCAN", "starting_structure": "a calculated one from the Materials Project"}, "values": {"bulk_modulus_GPa": 123, "shear_modulus_GPa": 51.6, "young_modulus_GPa": 136, "poisson_ratio": 0.32, "elastically_stable": true, "elastic_constants_GPa": {"C11": 200, "C12": 96.1, "C13": 68.0, "C33": 242, "C44": 39.5}, "density_g_per_cm3": 6.83, "hydrostatic_bulk_modulus_GPa": 123, "bulk_modulus_bounds_GPa": [123, 123], "shear_modulus_bounds_GPa": [49.6, 53.6], "universal_anisotropy_index": 0.4, "bulk_over_shear_modulus": 2.38, "young_moduli_along_x_y_z_GPa": [148, 148, 211], "linear_compressibilities_along_x_y_z_per_TPa": [2.79, 2.79, 2.57], "longitudinal_sound_speed_km_per_s": 5.3, "transverse_sound_speed_km_per_s": 2.75, "mean_sound_speed_km_per_s": 3.08, "debye_temperature_K": 382, "minimum_lattice_thermal_conductivity_W_per_m_K": 1.0}, "ground_state": {"method": "r²SCAN", "program": "dft", "energy_above_hull_meV_per_atom": 9, "magnetic_order": "none"}, "run_times": {"this_property": ["r²SCAN relaxation in a fixed cell for the elastic constants, 5 runs (30 atoms, 50 k-points): from 27 s (4 steps) to 76 s (7 steps) on 16 vCPUs, summing to 3.2 min."]}}